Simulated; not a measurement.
{"series": "a proton's hop in amorphous SiO₂, towards the channel's middle, in a stack of amorphous SiO₂ on amorphous InGaZnO₄, by its depth at interface 1, amorphous InGaZnO₄ under amorphous SiO₂", "what_changes": "its depth, and with it the local bonds and strain, which differ from site to site", "about": "These values are gathered from the members' own records, and the series may have further members that aren't given here. A pair of members is compared in the methods that have both. The methods disagree on it if two put it in opposite orders, each by more than any stated margin, and it's otherwise too close to tell if one is within that margin. Signs are counted likewise. A percentage is null where the mean size is within the margin. Agreement between methods doesn't show that they're right.", "quantities": [{"quantity": "the barrier from the start, in eV", "methods_and_checks": ["Plane-wave PAW DFT, with waves that fade out about a cutoff of 510 eV and end at 561, the one k-point (¼, ¼, ¼) and 0.01 eV of Gaussian smearing. A learned potential proposed each route, and r²SCAN and HSE06 each relaxed its ends and its elastic band, unless a member's note says otherwise. The other hybrids are single points on HSE06's path, and the other functionals on r²SCAN's. Each member has its own lowest route, so the partner atoms can differ, as well as what the series changes. A route has a start and an end. Each is this route's own local minimum, with the reactants or the products side by side, and their lowest form can lie well under it. Against 10 measured activation energies of H₂'s reaction with dangling bonds and of the H's loss, with zero-point terms, HSE06 was 0.35 eV off on average (16% of their size). That missed our marks, but beat predicting no change between like cases. The others' mean misses were: HISS 0.36 eV (17%), r²SCAN 0.39 eV (18%). At the Si and Ge of a channel, its barriers counted from H₂ in the gas were on average 0.33 eV too low (21%), and its energies to free an H atom 0.48 eV too high (18%). Some of the measured barriers count from H₂ dissolved in the oxide, which could move that first error by 0.1 eV (6%) either way. Those are all in Si, SiGe, SiC or SiO₂, and no other material's, passivant's or step's energy was checked."], "members": [{"member": "at a depth of -0.8 Å (O176, which was bonded to one Ga, one In and one Si)", "note": "In HSE06 and r²SCAN an atom over 5 Å away moves by over 0.4 Å between the ends, so the energies may include a change in the stack itself. The two paths differ in whether In30–O244 changes, so some of the functionals' spread may come from that.", "HSE06": 1.17, "HISS": 1.27, "r²SCAN": 1.22}, {"member": "at a depth of 0.3 Å (O207, which was bonded to one In, one Si and one Zn)", "note": "The two paths differ in whether Zn52–O188 changes, so some of the functionals' spread may come from that. ", "HSE06": 0.47, "HISS": 0.51, "r²SCAN": 0.43}, {"member": "at a depth of 1.6 Å (O105, which was bonded to two Si and one Zn)", "HSE06": 0.17, "HISS": 0.18, "r²SCAN": 0.19}, {"member": "at a depth of 3.2 Å (O200, which was bonded to two Si)", "note": "In HSE06 and r²SCAN an atom over 5 Å away moves by over 0.4 Å between the ends, so the energies may include a change in the stack itself. The two paths differ in whether Zn49–O61 changes, so some of the functionals' spread may come from that.", "HSE06": 0.78, "HISS": 0.91, "r²SCAN": 0.72}, {"member": "at a depth of 5.6 Å (O238, which was bonded to two Si)", "note": "In r²SCAN another route's end, with the products placed otherwise, lies 0.14 eV under this one's, so the barrier from there is that much higher.", "HSE06": 0.38, "HISS": 0.48, "r²SCAN": 0.35}], "agreement": {"margin": 0.05, "all methods": {"on_each_member's_sign": {"agree": 5, "disagree": 0}, "on_each_pair's_order": {"agree": 9, "disagree": 0, "too_close_to_tell": 1}}, "HISS against HSE06": {"on_each_member's_sign": {"agree": 5, "disagree": 0}, "on_each_pair's_order": {"agree": 9, "disagree": 0, "too_close_to_tell": 1}, "mean_difference": 0.076, "mean_absolute_difference_as_percent_of_the_mean_size": 12.8, "mean_absolute_difference_in_changes_between_members_as_percent_of_their_mean_size": 12.5}, "r²SCAN against HSE06": {"on_each_member's_sign": {"agree": 5, "disagree": 0}, "on_each_pair's_order": {"agree": 10, "disagree": 0}, "mean_difference": -0.012, "mean_absolute_difference_as_percent_of_the_mean_size": 6.7, "mean_absolute_difference_in_changes_between_members_as_percent_of_their_mean_size": 11.7}}}, {"quantity": "the reverse barrier, in eV", "methods_and_checks": ["Plane-wave PAW DFT, with waves that fade out about a cutoff of 510 eV and end at 561, the one k-point (¼, ¼, ¼) and 0.01 eV of Gaussian smearing. A learned potential proposed each route, and r²SCAN and HSE06 each relaxed its ends and its elastic band, unless a member's note says otherwise. The other hybrids are single points on HSE06's path, and the other functionals on r²SCAN's. Each member has its own lowest route, so the partner atoms can differ, as well as what the series changes. A route has a start and an end. Each is this route's own local minimum, with the reactants or the products side by side, and their lowest form can lie well under it. Against 10 measured activation energies of H₂'s reaction with dangling bonds and of the H's loss, with zero-point terms, HSE06 was 0.35 eV off on average (16% of their size). That missed our marks, but beat predicting no change between like cases. The others' mean misses were: HISS 0.36 eV (17%), r²SCAN 0.39 eV (18%). At the Si and Ge of a channel, its barriers counted from H₂ in the gas were on average 0.33 eV too low (21%), and its energies to free an H atom 0.48 eV too high (18%). Some of the measured barriers count from H₂ dissolved in the oxide, which could move that first error by 0.1 eV (6%) either way. Those are all in Si, SiGe, SiC or SiO₂, and no other material's, passivant's or step's energy was checked."], "members": [{"member": "at a depth of -0.8 Å (O176, which was bonded to one Ga, one In and one Si)", "note": "In HSE06 and r²SCAN an atom over 5 Å away moves by over 0.4 Å between the ends, so the energies may include a change in the stack itself. The two paths differ in whether In30–O244 changes, so some of the functionals' spread may come from that.", "HSE06": 0.51, "HISS": 0.41, "r²SCAN": 0.72}, {"member": "at a depth of 0.3 Å (O207, which was bonded to one In, one Si and one Zn)", "note": "The two paths differ in whether Zn52–O188 changes, so some of the functionals' spread may come from that. ", "HSE06": 0.95, "HISS": 1.1, "r²SCAN": 0.91}, {"member": "at a depth of 1.6 Å (O105, which was bonded to two Si and one Zn)", "HSE06": 0.53, "HISS": 0.53, "r²SCAN": 0.56}, {"member": "at a depth of 3.2 Å (O200, which was bonded to two Si)", "note": "In HSE06 and r²SCAN an atom over 5 Å away moves by over 0.4 Å between the ends, so the energies may include a change in the stack itself. The two paths differ in whether Zn49–O61 changes, so some of the functionals' spread may come from that.", "HSE06": 1.94, "HISS": 2.04, "r²SCAN": 1.89}, {"member": "at a depth of 5.6 Å (O238, which was bonded to two Si)", "note": "In r²SCAN another route's end, with the products placed otherwise, lies 0.14 eV under this one's, so the barrier from there is that much higher.", "HSE06": 0.62, "HISS": 0.73, "r²SCAN": 0.59}], "agreement": {"margin": 0.05, "all methods": {"on_each_member's_sign": {"agree": 5, "disagree": 0}, "on_each_pair's_order": {"agree": 7, "disagree": 2, "too_close_to_tell": 1}}, "HISS against HSE06": {"on_each_member's_sign": {"agree": 5, "disagree": 0}, "on_each_pair's_order": {"agree": 9, "disagree": 0, "too_close_to_tell": 1}, "mean_difference": 0.052, "mean_absolute_difference_as_percent_of_the_mean_size": 10.1, "mean_absolute_difference_in_changes_between_members_as_percent_of_their_mean_size": 18.6}, "r²SCAN against HSE06": {"on_each_member's_sign": {"agree": 5, "disagree": 0}, "on_each_pair's_order": {"agree": 7, "disagree": 1, "too_close_to_tell": 2}, "mean_difference": 0.024, "mean_absolute_difference_as_percent_of_the_mean_size": 7.9, "mean_absolute_difference_in_changes_between_members_as_percent_of_their_mean_size": 18.0}}}, {"quantity": "the reaction energy, in eV", "methods_and_checks": ["Plane-wave PAW DFT, with waves that fade out about a cutoff of 510 eV and end at 561, the one k-point (¼, ¼, ¼) and 0.01 eV of Gaussian smearing. A learned potential proposed each route, and r²SCAN and HSE06 each relaxed its ends and its elastic band, unless a member's note says otherwise. The other hybrids are single points on HSE06's path, and the other functionals on r²SCAN's. Each member has its own lowest route, so the partner atoms can differ, as well as what the series changes. A route has a start and an end. Each is this route's own local minimum, with the reactants or the products side by side, and their lowest form can lie well under it. Against 10 measured activation energies of H₂'s reaction with dangling bonds and of the H's loss, with zero-point terms, HSE06 was 0.35 eV off on average (16% of their size). That missed our marks, but beat predicting no change between like cases. The others' mean misses were: HISS 0.36 eV (17%), r²SCAN 0.39 eV (18%). At the Si and Ge of a channel, its barriers counted from H₂ in the gas were on average 0.33 eV too low (21%), and its energies to free an H atom 0.48 eV too high (18%). Some of the measured barriers count from H₂ dissolved in the oxide, which could move that first error by 0.1 eV (6%) either way. Those are all in Si, SiGe, SiC or SiO₂, and no other material's, passivant's or step's energy was checked."], "members": [{"member": "at a depth of -0.8 Å (O176, which was bonded to one Ga, one In and one Si)", "note": "In HSE06 and r²SCAN an atom over 5 Å away moves by over 0.4 Å between the ends, so the energies may include a change in the stack itself. The two paths differ in whether In30–O244 changes, so some of the functionals' spread may come from that.", "HSE06": 0.65, "HISS": 0.87, "r²SCAN": 0.5}, {"member": "at a depth of 0.3 Å (O207, which was bonded to one In, one Si and one Zn)", "note": "The two paths differ in whether Zn52–O188 changes, so some of the functionals' spread may come from that. ", "HSE06": -0.48, "HISS": -0.59, "r²SCAN": -0.48}, {"member": "at a depth of 1.6 Å (O105, which was bonded to two Si and one Zn)", "HSE06": -0.37, "HISS": -0.35, "r²SCAN": -0.37}, {"member": "at a depth of 3.2 Å (O200, which was bonded to two Si)", "note": "In HSE06 and r²SCAN an atom over 5 Å away moves by over 0.4 Å between the ends, so the energies may include a change in the stack itself. The two paths differ in whether Zn49–O61 changes, so some of the functionals' spread may come from that.", "HSE06": -1.16, "HISS": -1.13, "r²SCAN": -1.17}, {"member": "at a depth of 5.6 Å (O238, which was bonded to two Si)", "note": "In r²SCAN another route's end, with the products placed otherwise, lies 0.14 eV under this one's, so the barrier from there is that much higher.", "HSE06": -0.24, "HISS": -0.25, "r²SCAN": -0.24}], "agreement": {"margin": 0.05, "all methods": {"on_each_member's_sign": {"agree": 5, "disagree": 0}, "on_each_pair's_order": {"agree": 10, "disagree": 0}}, "HISS against HSE06": {"on_each_member's_sign": {"agree": 5, "disagree": 0}, "on_each_pair's_order": {"agree": 10, "disagree": 0}, "mean_difference": 0.03, "mean_absolute_difference_as_percent_of_the_mean_size": 13.4, "mean_absolute_difference_in_changes_between_members_as_percent_of_their_mean_size": 18.1}, "r²SCAN against HSE06": {"on_each_member's_sign": {"agree": 5, "disagree": 0}, "on_each_pair's_order": {"agree": 10, "disagree": 0}, "mean_difference": -0.032, "mean_absolute_difference_as_percent_of_the_mean_size": 5.5, "mean_absolute_difference_in_changes_between_members_as_percent_of_their_mean_size": 8.0}}}]}